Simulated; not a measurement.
{"material": "amorphous Si₀.₅Zn₀.₅O₀.₉₁N₀.₃₉ on Si", "family": "amorphous insulators on silicon, germanium and other cubic channels", "design": {"channel": "Si", "host": "Zn", "guest": "Si", "share": 0.5, "nitrogen": 0.3}, "what": "one periodic stack of amorphous Si₀.₅Zn₀.₅O₀.₉₁N₀.₃₉ and Si(001), with two interfaces", "formula": "Zn33N30O70Si121", "method": "A stack is periodic, with two abrupt interfaces on Si(001), and has no native oxide, interlayer, hydrogen or fixed charge. The insulator has just enough extra anions to take the electrons of the faces' cut bonds. The insulator was melted and quenched between the faces by the learned potential PET-MAD, with every mass set to 25 u, under restraints that keep the channel whole, its back bonds free of anions, the anions apart and the film unpolarised. Then r²SCAN relaxed it for up to about eight steps at one k-point, with the channel's inner planes held, and lined up the two sides by the potentials at their atoms. The insulator's edges are medians over 6 cells of the glass alone, which PET-MAD quenched and r²SCAN relaxed. They are from PBE0 with 1/ε∞ of exact exchange, in one snapshot of PET-MAD's zero-point and 300 K vibrations. The channel's edges are HSE06's at r²SCAN's lattice, with the valence edge raised as spin–orbit coupling raises r²SCAN's. The code is our DFT code, but for the channel's lattice and spin–orbit shift and the glass's ε∞, which are VASP's.", "check_against_measurements": {"summary": "This method failed its check, against internal photoemission from one group on 12 channels and photoemission from seven groups on silicon. Between channels, a change in the insulator's conduction edge over the channel's valence edge was 0.68 eV off (root mean square), where 0.5 was allowed and predicting no change gives 0.70. A change of insulator was 0.69 eV off for electrons, against 0.64, and 0.87 for holes, against 0.92. Without silica, both were about twice as far off as predicting no change. Against internal photoemission, the conduction edges of insulators other than silica lay 0.5 eV too low on silicon, on average, and 0.5 eV too high on germanium. Barriers for holes were 0.7 eV too high on average, and Al₂O₃'s and HfO₂'s on silicon 0.9 to 2.3 eV too high. Nine of the alloy channels weren't compared, SiGe among them. The channel's gap, which the barrier for electrons subtracts, is unchecked, as are the density, the permittivity and the bonds.", "properties": {}}, "caveats": ["The potential feels no long-range field, and it sets where the ions near the interface end up, and so the interface's dipole. Melting eight pairs again in r²SCAN moved their mean barriers by up to 0.7 eV, and the standard errors leave that out.", "A stack has a gap if r²SCAN gives it over 0.3 eV at its one k-point. The others are averaged in, and the mean is unsound if they are the majority.", "By our own rule, a cell is partly crystallised if its cations' strongest Bragg peak is over half a perfect crystal's. Glassy ones have 0.15 to 0.4 of it, and some lie between.", "The hybrid's gaps of these glasses can miss those of real films by about 2 eV either way. Silica's is 9.9 eV against a measured 8.9 (Afanas'ev and Stesmans, 2000)."], "against_photoemission": "This very pair wasn't compared. In the check's Si₀.₅₇Hf₀.₄₃O₁.₂₆N₀.₄₉ on Si, the insulator's conduction edge over the channel's valence edge is 0.38 eV above one group's measured value, and the barrier for holes is 0.60 eV above one group's measured value. Nitrogen moves the valence edge, and this design may miss by another amount.", "this_stack": {"electron_barrier_ev": 0.136, "hole_barrier_ev": 3.636, "r2scan_gap_at_one_k_point_ev": 0.491}, "mean_of_all_stacks": {"electron_barrier_ev": null, "hole_barrier_ev": null, "percent_with_a_gap": 40.0}, "partly_crystallised": false, "strongest_bragg_peak_of_the_cations": 0.177, "mean_atom_of_the_channel_faces": {"bonds_to_insulator_anions": 2.0, "bonds_to_insulator_cations": 0.125, "bonds_along_the_face": 0.0, "share_with_under_four_bonds": 0.0}, "largest_force_left_ev_angstrom": 0.136, "quench_ps": 14.4, "structure_from_learned_potential": {"lattice_angstrom": [[10.88, 0.0, 0.0], [0.0, 10.88, 0.0], [0.0, 0.0, 33.473]], "sites_fractional": [["Si", 0.0204, 0.018, 0.4058], ["Si", 0.2313, 0.2217, 0.4062], ["Si", 0.0033, 0.4827, 0.4014], ["Si", 0.2762, 0.7847, 0.413], ["Si", 0.4942, 0.9891, 0.4079], ["Si", 0.8027, 0.2833, 0.4106], ["Si", 0.5005, 0.5202, 0.4028], ["Si", 0.7152, 0.7215, 0.4078], ["Si", 0.1349, 0.3674, 0.3627], ["Si", 0.38, 0.1225, 0.3662], ["Si", 0.1316, 0.8769, 0.3671], ["Si", 0.3664, 0.6378, 0.3657], ["Si", 0.6267, 0.3686, 0.3709], ["Si", 0.8825, 0.1325, 0.3656], ["Si", 0.6305, 0.8784, 0.3673], ["Si", 0.8797, 0.6295, 0.3681], ["Si", 0.0032, 0.2504, 0.3231], ["Si", 0.2527, 0.0006, 0.3252], ["Si", 0.002, 0.7539, 0.3264], ["Si", 0.2525, 0.5038, 0.3248], ["Si", 0.5033, 0.2512, 0.3266], ["Si", 0.754, 0.0041, 0.3263], ["Si", 0.5012, 0.755, 0.3255], ["Si", 0.7501, 0.4991, 0.3277], ["Si", 0.125, 0.125, 0.2844], ["Si", 0.375, 0.375, 0.2844], ["Si", 0.125, 0.625, 0.2844], ["Si", 0.375, 0.875, 0.2844], ["Si", 0.625, 0.125, 0.2844], ["Si", 0.875, 0.375, 0.2844], ["Si", 0.625, 0.625, 0.2844], ["Si", 0.875, 0.875, 0.2844], ["Si", 0.0, 0.0, 0.2438], ["Si", 0.25, 0.25, 0.2438], ["Si", 0.0, 0.5, 0.2438], ["Si", 0.25, 0.75, 0.2438], ["Si", 0.5, 0.0, 0.2438], ["Si", 0.75, 0.25, 0.2438], ["Si", 0.5, 0.5, 0.2438], ["Si", 0.75, 0.75, 0.2438], ["Si", 0.125, 0.375, 0.2031], ["Si", 0.375, 0.125, 0.2031], ["Si", 0.125, 0.875, 0.2031], ["Si", 0.375, 0.625, 0.2031], ["Si", 0.625, 0.375, 0.2031], ["Si", 0.875, 0.125, 0.2031], ["Si", 0.625, 0.875, 0.2031], ["Si", 0.875, 0.625, 0.2031], ["Si", 0.0, 0.25, 0.1625], ["Si", 0.25, 0.0, 0.1625], ["Si", 0.0, 0.75, 0.1625], ["Si", 0.25, 0.5, 0.1625], ["Si", 0.5, 0.25, 0.1625], ["Si", 0.75, 0.0, 0.1625], ["Si", 0.5, 0.75, 0.1625], ["Si", 0.75, 0.5, 0.1625], ["Si", 0.125, 0.125, 0.1219], ["Si", 0.375, 0.375, 0.1219], ["Si", 0.125, 0.625, 0.1219], ["Si", 0.375, 0.875, 0.1219], ["Si", 0.625, 0.125, 0.1219], ["Si", 0.875, 0.375, 0.1219], ["Si", 0.625, 0.625, 0.1219], ["Si", 0.875, 0.875, 0.1219], ["Si", 0.0017, 0.0026, 0.0814], ["Si", 0.2457, 0.2503, 0.0804], ["Si", 0.0058, 0.496, 0.0785], ["Si", 0.2503, 0.746, 0.0816], ["Si", 0.5044, 0.9992, 0.0816], ["Si", 0.7535, 0.2463, 0.0805], ["Si", 0.5059, 0.498, 0.0815], ["Si", 0.7514, 0.7462, 0.0808], ["Si", 0.1285, 0.368, 0.0339], ["Si", 0.3757, 0.1245, 0.0428], ["Si", 0.1249, 0.8743, 0.0424], ["Si", 0.3796, 0.6215, 0.042], ["Si", 0.631, 0.3733, 0.0402], ["Si", 0.8841, 0.1277, 0.0386], ["Si", 0.6281, 0.8729, 0.0405], ["Si", 0.8787, 0.6247, 0.0391], ["Si", 0.9809, 0.2629, 0.9898], ["Si", 0.275, 0.9749, 0.0044], ["Si", 0.9877, 0.7708, 0.0001], ["Si", 0.2879, 0.4758, 0.9992], ["Si", 0.4843, 0.263, 0.0028], ["Si", 0.7788, 0.9772, 0.0021], ["Si", 0.4803, 0.7665, 0.0013], ["Si", 0.7749, 0.4782, 0.9988], ["N", 0.3411, 0.3985, 0.5977], ["N", 0.9489, 0.1907, 0.8603], ["O", 0.6872, 0.7836, 0.5308], ["O", 0.2943, 0.3311, 0.7414], ["O", 0.8034, 0.1977, 0.4513], ["O", 0.8227, 0.9491, 0.6622], ["O", 0.9044, 0.7108, 0.6651], ["O", 0.1115, 0.8449, 0.5225], ["O", 0.0073, 0.4275, 0.7076], ["O", 0.4216, 0.4836, 0.4428], ["O", 0.8374, 0.1306, 0.6041], ["Si", 0.6503, 0.1387, 0.9353], ["Si", 0.1774, 0.4407, 0.8178], ["N", 0.1162, 0.3038, 0.7965], ["O", 0.0467, 0.4936, 0.8338], ["Si", 0.2724, 0.0759, 0.9195], ["Zn", 0.1104, 0.5622, 0.6936], ["Si", 0.9087, 0.6963, 0.616], ["Si", 0.4767, 0.0335, 0.8685], ["Si", 0.2059, 0.703, 0.6119], ["Zn", 0.9991, 0.0524, 0.7355], ["O", 0.4056, 0.6573, 0.8396], ["Si", 0.8289, 0.4949, 0.5541], ["O", 0.3426, 0.203, 0.9206], ["N", 0.2211, 0.4846, 0.52], ["Zn", 0.9414, 0.1869, 0.4894], ["N", 0.1752, 0.9728, 0.5771], ["Si", 0.8341, 0.9161, 0.9319], ["O", 0.6027, 0.4202, 0.8619], ["Si", 0.1613, 0.6409, 0.9339], ["Si", 0.1998, 0.4195, 0.6189], ["O", 0.9388, 0.6897, 0.8585], ["O", 0.591, 0.077, 0.8954], ["Zn", 0.3312, 0.8027, 0.8686], ["O", 0.9328, 0.2321, 0.6652], ["O", 0.8797, 0.3773, 0.9855], ["Zn", 0.4765, 0.3151, 0.6212], ["N", 0.3925, 0.8813, 0.4248], ["Si", 0.4175, 0.3039, 0.7163], ["O", 0.3931, 0.3731, 0.9867], ["O", 0.9147, 0.6949, 0.4947], ["Zn", 0.6648, 0.1465, 0.482], ["N", 0.2023, 0.5683, 0.6409], ["N", 0.9695, 0.8807, 0.7248], ["N", 0.0028, 0.215, 0.9421], ["O", 0.539, 0.3094, 0.7468], ["O", 0.7317, 0.3523, 0.6965], ["O", 0.2561, 0.7998, 0.8084], ["O", 0.3518, 0.8434, 0.5228], ["N", 0.8808, 0.8695, 0.9794], ["Zn", 0.6751, 0.0169, 0.6362], ["O", 0.4356, 0.1515, 0.8415], ["O", 0.0829, 0.5297, 0.4409], ["Zn", 0.4656, 0.1304, 0.7848], ["N", 0.8871, 0.4065, 0.4253], ["Zn", 0.8901, 0.0219, 0.8409], ["O", 0.0686, 0.5487, 0.9098], ["Si", 0.6697, 0.8183, 0.5777], ["Zn", 0.277, 0.9417, 0.7787], ["N", 0.2836, 0.2732, 0.452], ["O", 0.1641, 0.3308, 0.6567], ["O", 0.6144, 0.6124, 0.4134], ["N", 0.477, 0.4186, 0.6858], ["N", 0.8393, 0.3229, 0.7928], ["Si", 0.8014, 0.7521, 0.8569], ["O", 0.3766, 0.8717, 0.9922], ["O", 0.1148, 0.9856, 0.6541], ["N", 0.0928, 0.2567, 0.5115], ["Zn", 0.9584, 0.0657, 0.6443], ["O", 0.6857, 0.9701, 0.5775], ["O", 0.2358, 0.5532, 0.79], ["Si", 0.2329, 0.9726, 0.6243], ["O", 0.2758, 0.668, 0.5711], ["Zn", 0.7293, 0.19, 0.777], ["Si", 0.9802, 0.5535, 0.8719], ["O", 0.5497, 0.1806, 0.9682], ["Zn", 0.2405, 0.6782, 0.5115], ["Si", 0.4548, 0.8207, 0.642], ["N", 0.485, 0.5015, 0.5383], ["O", 0.1537, 0.0778, 0.89], ["N", 0.4276, 0.6897, 0.7574], ["N", 0.5218, 0.948, 0.666], ["N", 0.2941, 0.8272, 0.6325], ["N", 0.7379, 0.5526, 0.5141], ["Si", 0.0948, 0.3949, 0.5356], ["Zn", 0.4569, 0.659, 0.5653], ["N", 0.7694, 0.8036, 0.9041], ["O", 0.6682, 0.5234, 0.7423], ["N", 0.0996, 0.1886, 0.7215], ["Zn", 0.0328, 0.8069, 0.4676], ["Si", 0.9727, 0.2411, 0.8113], ["N", 0.5379, 0.7745, 0.6008], ["O", 0.3106, 0.8946, 0.7223], ["Zn", 0.7517, 0.249, 0.6492], ["Si", 0.3307, 0.669, 0.7977], ["O", 0.2485, 0.5461, 0.9587], ["Zn", 0.3739, 0.5424, 0.664], ["Zn", 0.8919, 0.3103, 0.9073], ["Si", 0.1952, 0.2288, 0.7591], ["O", 0.1178, 0.1286, 0.4187], ["O", 0.3489, 0.2801, 0.5259], ["N", 0.2639, 0.0572, 0.5005], ["Si", 0.0171, 0.122, 0.9021], ["O", 0.7169, 0.5305, 0.9565], ["Si", 0.7647, 0.7029, 0.498], ["Zn", 0.6668, 0.4276, 0.9138], ["Zn", 0.4538, 0.3183, 0.4652], ["O", 0.9372, 0.9893, 0.9043], ["O", 0.9523, 0.4502, 0.5285], ["N", 0.0515, 0.7529, 0.5999], ["N", 0.6195, 0.0586, 0.7673], ["Si", 0.351, 0.4203, 0.5461], ["N", 0.7291, 0.8052, 0.7248], ["O", 0.503, 0.9166, 0.8402], ["O", 0.5276, 0.7101, 0.9603], ["Zn", 0.9168, 0.5122, 0.4723], ["Zn", 0.2387, 0.4598, 0.4582], ["Si", 0.2404, 0.9409, 0.5311], ["Si", 0.6101, 0.4138, 0.7166], ["O", 0.2236, 0.0285, 0.9623], ["Zn", 0.1349, 0.8682, 0.702], ["Zn", 0.8599, 0.8398, 0.7701], ["O", 0.7235, 0.2617, 0.9225], ["Si", 0.0526, 0.8771, 0.5676], ["O", 0.4415, 0.7133, 0.679], ["O", 0.7098, 0.6466, 0.8388], ["O", 0.069, 0.7089, 0.9654], ["N", 0.7376, 0.0238, 0.9543], ["O", 0.5405, 0.0578, 0.4512], ["O", 0.3407, 0.0753, 0.6292], ["O", 0.2313, 0.7368, 0.9076], ["N", 0.5784, 0.1807, 0.6375], ["Zn", 0.3955, 0.9582, 0.4766], ["Zn", 0.3562, 0.2847, 0.8722], ["O", 0.2077, 0.6939, 0.7126], ["Zn", 0.7575, 0.4328, 0.8318], ["O", 0.2832, 0.114, 0.7748], ["Zn", 0.6162, 0.9495, 0.7208], ["Zn", 0.6485, 0.9382, 0.8097], ["Zn", 0.6815, 0.7008, 0.9387], ["O", 0.7256, 0.7603, 0.4553], ["Zn", 0.6048, 0.6875, 0.7429], ["Si", 0.4618, 0.0941, 0.6584], ["O", 0.4067, 0.1666, 0.6976], ["Si", 0.3471, 0.748, 0.7193], ["O", 0.7973, 0.1152, 0.5227], ["O", 0.8607, 0.4652, 0.8813], ["O", 0.8792, 0.5624, 0.5944], ["O", 0.792, 0.773, 0.6007], ["Zn", 0.5486, 0.5771, 0.8484], ["Si", 0.8506, 0.8331, 0.693], ["Si", 0.0509, 0.2923, 0.6875], ["O", 0.7199, 0.3942, 0.5636], ["O", 0.2802, 0.4141, 0.8501], ["O", 0.6035, 0.324, 0.4952], ["O", 0.9235, 0.9458, 0.5621], ["Si", 0.239, 0.2081, 0.4978], ["O", 0.2038, 0.742, 0.4548], ["O", 0.9707, 0.9557, 0.4466], ["Zn", 0.8559, 0.4026, 0.7397], ["N", 0.8093, 0.8748, 0.8234], ["Si", 0.6231, 0.441, 0.5256], ["Si", 0.8137, 0.0487, 0.5648], ["O", 0.9517, 0.1049, 0.7888], ["O", 0.0963, 0.3966, 0.5847], ["O", 0.3645, 0.9755, 0.8964]]}, "structure_after_r2scan": {"lattice_angstrom": [[10.88, 0.0, 0.0], [0.0, 10.88, 0.0], [0.0, 0.0, 33.473]], "sites_fractional": [["Si", 0.0141, 0.0213, 0.4052], ["Si", 0.2289, 0.2197, 0.405], ["Si", 0.9962, 0.4813, 0.4034], ["Si", 0.264, 0.7798, 0.4132], ["Si", 0.4851, 0.98, 0.4077], ["Si", 0.7882, 0.2713, 0.4066], ["Si", 0.4951, 0.5197, 0.403], ["Si", 0.7119, 0.7135, 0.4074], ["Si", 0.1322, 0.3705, 0.3639], ["Si", 0.3768, 0.1184, 0.3662], ["Si", 0.1235, 0.8741, 0.3683], ["Si", 0.3627, 0.6376, 0.3661], ["Si", 0.6182, 0.3659, 0.3709], ["Si", 0.877, 0.1279, 0.3636], ["Si", 0.6266, 0.873, 0.368], ["Si", 0.8765, 0.6254, 0.3685], ["Si", 0.0028, 0.25, 0.3233], ["Si", 0.2479, 0.9973, 0.3254], ["Si", 0.9979, 0.7509, 0.3263], ["Si", 0.2516, 0.5028, 0.3247], ["Si", 0.4991, 0.2482, 0.326], ["Si", 0.7494, 0.9984, 0.3256], ["Si", 0.4984, 0.7528, 0.3254], ["Si", 0.7473, 0.4964, 0.3276], ["Si", 0.125, 0.125, 0.2844], ["Si", 0.375, 0.375, 0.2844], ["Si", 0.125, 0.625, 0.2844], ["Si", 0.375, 0.875, 0.2844], ["Si", 0.625, 0.125, 0.2844], ["Si", 0.875, 0.375, 0.2844], ["Si", 0.625, 0.625, 0.2844], ["Si", 0.875, 0.875, 0.2844], ["Si", 0.0, 0.0, 0.2438], ["Si", 0.25, 0.25, 0.2438], ["Si", 0.0, 0.5, 0.2438], ["Si", 0.25, 0.75, 0.2438], ["Si", 0.5, 0.0, 0.2438], ["Si", 0.75, 0.25, 0.2438], ["Si", 0.5, 0.5, 0.2438], ["Si", 0.75, 0.75, 0.2438], ["Si", 0.125, 0.375, 0.2031], ["Si", 0.375, 0.125, 0.2031], ["Si", 0.125, 0.875, 0.2031], ["Si", 0.375, 0.625, 0.2031], ["Si", 0.625, 0.375, 0.2031], ["Si", 0.875, 0.125, 0.2031], ["Si", 0.625, 0.875, 0.2031], ["Si", 0.875, 0.625, 0.2031], ["Si", 0.0, 0.25, 0.1625], ["Si", 0.25, 0.0, 0.1625], ["Si", 0.0, 0.75, 0.1625], ["Si", 0.25, 0.5, 0.1625], ["Si", 0.5, 0.25, 0.1625], ["Si", 0.75, 0.0, 0.1625], ["Si", 0.5, 0.75, 0.1625], ["Si", 0.75, 0.5, 0.1625], ["Si", 0.125, 0.125, 0.1219], ["Si", 0.375, 0.375, 0.1219], ["Si", 0.125, 0.625, 0.1219], ["Si", 0.375, 0.875, 0.1219], ["Si", 0.625, 0.125, 0.1219], ["Si", 0.875, 0.375, 0.1219], ["Si", 0.625, 0.625, 0.1219], ["Si", 0.875, 0.875, 0.1219], ["Si", 0.9999, 0.0051, 0.0815], ["Si", 0.2432, 0.2519, 0.0805], ["Si", 0.0032, 0.4974, 0.0786], ["Si", 0.2481, 0.749, 0.0808], ["Si", 0.502, 0.0005, 0.0815], ["Si", 0.7505, 0.2487, 0.0809], ["Si", 0.5008, 0.5019, 0.0809], ["Si", 0.7485, 0.7485, 0.0807], ["Si", 0.1239, 0.3696, 0.0339], ["Si", 0.3716, 0.1256, 0.043], ["Si", 0.1238, 0.8812, 0.0415], ["Si", 0.3735, 0.623, 0.0397], ["Si", 0.6254, 0.3743, 0.0406], ["Si", 0.8781, 0.1284, 0.0389], ["Si", 0.6227, 0.8731, 0.0397], ["Si", 0.8752, 0.6259, 0.0391], ["Si", 0.9734, 0.2637, 0.9912], ["Si", 0.2731, 0.9821, 0.0017], ["Si", 0.9848, 0.7743, 0.0017], ["Si", 0.2801, 0.4752, 0.9973], ["Si", 0.4787, 0.2643, 0.0032], ["Si", 0.7731, 0.9791, 0.0025], ["Si", 0.4742, 0.7694, 0.9995], ["Si", 0.7678, 0.4792, 0.9999], ["N", 0.3254, 0.4003, 0.5981], ["N", 0.9319, 0.186, 0.8593], ["O", 0.6534, 0.7679, 0.5287], ["O", 0.266, 0.3308, 0.7372], ["O", 0.7893, 0.1935, 0.4491], ["O", 0.7968, 0.9404, 0.6617], ["O", 0.8803, 0.7037, 0.6628], ["O", 0.1063, 0.8401, 0.5216], ["O", 0.981, 0.4182, 0.7058], ["O", 0.4082, 0.481, 0.4414], ["O", 0.8131, 0.1194, 0.603], ["Si", 0.6367, 0.1313, 0.9349], ["Si", 0.164, 0.4299, 0.8187], ["N", 0.0952, 0.2999, 0.7946], ["O", 0.0384, 0.4696, 0.8417], ["Si", 0.2692, 0.09, 0.9151], ["Zn", 0.0891, 0.549, 0.6907], ["Si", 0.8879, 0.6913, 0.6136], ["Si", 0.4693, 0.0321, 0.8651], ["Si", 0.1814, 0.6953, 0.6093], ["Zn", 0.9776, 0.0445, 0.7342], ["O", 0.3812, 0.6562, 0.8399], ["Si", 0.8149, 0.4888, 0.5527], ["O", 0.353, 0.2079, 0.9132], ["N", 0.1991, 0.4727, 0.519], ["Zn", 0.9393, 0.1458, 0.4828], ["N", 0.1564, 0.9663, 0.5766], ["Si", 0.833, 0.9174, 0.9327], ["O", 0.5674, 0.4176, 0.8652], ["Si", 0.1395, 0.6343, 0.9337], ["Si", 0.1771, 0.4099, 0.6168], ["O", 0.9148, 0.6712, 0.8529], ["O", 0.5776, 0.0591, 0.8968], ["Zn", 0.303, 0.8056, 0.8678], ["O", 0.9103, 0.2187, 0.6647], ["O", 0.8687, 0.3761, 0.9836], ["Zn", 0.4584, 0.3053, 0.6189], ["N", 0.3824, 0.8743, 0.4257], ["Si", 0.3903, 0.2997, 0.7135], ["O", 0.387, 0.3725, 0.985], ["O", 0.9016, 0.7265, 0.5078], ["Zn", 0.6545, 0.1389, 0.4797], ["N", 0.176, 0.5593, 0.6377], ["N", 0.9465, 0.8727, 0.7232], ["N", 0.9912, 0.2161, 0.9427], ["O", 0.5068, 0.3052, 0.7462], ["O", 0.7069, 0.3312, 0.6978], ["O", 0.2375, 0.8012, 0.8066], ["O", 0.354, 0.8452, 0.5276], ["N", 0.8774, 0.8722, 0.9804], ["Zn", 0.6506, 0.0044, 0.6328], ["O", 0.4538, 0.1554, 0.8377], ["O", 0.0627, 0.5192, 0.446], ["Zn", 0.4614, 0.1362, 0.7808], ["N", 0.878, 0.3918, 0.4202], ["Zn", 0.8764, 0.0183, 0.8423], ["O", 0.0259, 0.5528, 0.9149], ["Si", 0.6445, 0.8075, 0.5755], ["Zn", 0.269, 0.941, 0.7762], ["N", 0.2782, 0.266, 0.4522], ["O", 0.1396, 0.3236, 0.6552], ["O", 0.61, 0.6071, 0.418], ["N", 0.4572, 0.4092, 0.683], ["N", 0.8173, 0.3193, 0.793], ["Si", 0.7865, 0.751, 0.8573], ["O", 0.3714, 0.8757, 0.9895], ["O", 0.0912, 0.9752, 0.6535], ["N", 0.0791, 0.2403, 0.5082], ["Zn", 0.935, 0.0533, 0.6425], ["O", 0.6656, 0.9592, 0.5745], ["O", 0.2057, 0.5533, 0.7921], ["Si", 0.2098, 0.9628, 0.6238], ["O", 0.2447, 0.6643, 0.5672], ["Zn", 0.7297, 0.1719, 0.7738], ["Si", 0.9549, 0.5428, 0.8731], ["O", 0.5408, 0.1759, 0.969], ["Zn", 0.1885, 0.6538, 0.5071], ["Si", 0.4318, 0.8105, 0.6405], ["N", 0.4643, 0.5067, 0.536], ["O", 0.1449, 0.0961, 0.8887], ["N", 0.4025, 0.6781, 0.7566], ["N", 0.4994, 0.9381, 0.665], ["N", 0.2713, 0.817, 0.6311], ["N", 0.7333, 0.5468, 0.5098], ["Si", 0.0757, 0.376, 0.5326], ["Zn", 0.4217, 0.6844, 0.5543], ["N", 0.7728, 0.8021, 0.9052], ["O", 0.6486, 0.5133, 0.7392], ["N", 0.0796, 0.18, 0.7204], ["Zn", 0.0105, 0.8168, 0.4692], ["Si", 0.9531, 0.2391, 0.8109], ["N", 0.5148, 0.7659, 0.5997], ["O", 0.2879, 0.8813, 0.7205], ["Zn", 0.7287, 0.2328, 0.6496], ["Si", 0.3065, 0.6657, 0.798], ["O", 0.2312, 0.5361, 0.9556], ["Zn", 0.3589, 0.5305, 0.6551], ["Zn", 0.8711, 0.3148, 0.9147], ["Si", 0.1753, 0.2245, 0.7577], ["O", 0.1139, 0.1291, 0.417], ["O", 0.3324, 0.2768, 0.5276], ["N", 0.2589, 0.0498, 0.5017], ["Si", 0.0063, 0.1278, 0.9018], ["O", 0.7044, 0.5301, 0.9577], ["Si", 0.7584, 0.7056, 0.4989], ["Zn", 0.642, 0.4258, 0.9176], ["Zn", 0.4457, 0.3172, 0.4628], ["O", 0.9355, 0.9899, 0.9046], ["O", 0.9318, 0.4306, 0.5275], ["N", 0.0292, 0.7493, 0.5984], ["N", 0.6097, 0.0514, 0.7628], ["Si", 0.3334, 0.4203, 0.5449], ["N", 0.7086, 0.7924, 0.7243], ["O", 0.4912, 0.9161, 0.8359], ["O", 0.5199, 0.7144, 0.9577], ["Zn", 0.8565, 0.4606, 0.4707], ["Zn", 0.2231, 0.4474, 0.4563], ["Si", 0.2337, 0.9342, 0.5324], ["Si", 0.5863, 0.4019, 0.7152], ["O", 0.2299, 0.0423, 0.9591], ["Zn", 0.1117, 0.8557, 0.7012], ["Zn", 0.8402, 0.8326, 0.7694], ["O", 0.6997, 0.2576, 0.9185], ["Si", 0.0355, 0.8704, 0.565], ["O", 0.4179, 0.701, 0.6772], ["O", 0.6789, 0.6586, 0.8425], ["O", 0.0717, 0.7147, 0.9679], ["N", 0.7343, 0.0255, 0.9541], ["O", 0.5307, 0.0494, 0.4511], ["O", 0.3179, 0.0653, 0.6291], ["O", 0.2024, 0.7196, 0.9019], ["N", 0.5562, 0.1695, 0.636], ["Zn", 0.3897, 0.9517, 0.4773], ["Zn", 0.4027, 0.3052, 0.8686], ["O", 0.1831, 0.6815, 0.7108], ["Zn", 0.7258, 0.3973, 0.8361], ["O", 0.271, 0.1148, 0.7732], ["Zn", 0.5993, 0.9399, 0.7177], ["Zn", 0.6383, 0.9334, 0.8068], ["Zn", 0.6788, 0.7041, 0.9401], ["O", 0.7392, 0.7571, 0.454], ["Zn", 0.58, 0.6781, 0.7417], ["Si", 0.4394, 0.0844, 0.6576], ["O", 0.3846, 0.1606, 0.696], ["Si", 0.323, 0.7336, 0.7176], ["O", 0.7813, 0.1054, 0.5207], ["O", 0.8323, 0.4558, 0.8812], ["O", 0.8671, 0.5541, 0.5931], ["O", 0.7695, 0.7627, 0.5972], ["Zn", 0.5279, 0.5841, 0.8509], ["Si", 0.8278, 0.8229, 0.6917], ["Si", 0.0278, 0.2827, 0.6866], ["O", 0.6953, 0.4018, 0.5631], ["O", 0.2801, 0.3928, 0.8435], ["O", 0.5914, 0.3256, 0.4943], ["O", 0.9082, 0.9422, 0.5605], ["Si", 0.2302, 0.1998, 0.4974], ["O", 0.1835, 0.7421, 0.4547], ["O", 0.9657, 0.9794, 0.4505], ["Zn", 0.8297, 0.4001, 0.7399], ["N", 0.7987, 0.8725, 0.8233], ["Si", 0.6027, 0.445, 0.5238], ["Si", 0.794, 0.0395, 0.5628], ["O", 0.9234, 0.1054, 0.7862], ["O", 0.0805, 0.3743, 0.5819], ["O", 0.3459, 0.9797, 0.8894]]}, "definitions": "The barrier for holes is the channel's valence edge less the insulator's, and that for electrons is the insulator's conduction edge less the channel's. By our own rule, the glass's valence edge passes over one filled level for every 20 anions, which in oxides usually puts it 0.2 to 0.7 eV under the highest, and with nitrogen can put it further. Its conduction edge passes over up to as many empty levels that are spread over fewer than ten atoms.", "notes_on_the_results": {"why_null": "Most of this design's stacks have no gap, so charge can cross their interfaces and pin the line-up. The mean barriers are left null, as are those of each stack with no gap."}, "run_times": ["r²SCAN and HSE06 on the channel's crystal in our DFT code (8 atoms): 26 s on 16 vCPUs (Intel Xeon).", "melt, quench and vibrations of the glass with PET-MAD, 6 runs (129 atoms): 1,399 to 3,951 s each on 4 vCPUs (AMD EPYC, Intel Xeon).", "r²SCAN relaxation of the glass in our DFT code, 6 runs (129 atoms): 136 to 1,018 s each on 16 vCPUs (Intel Xeon).", "levels of the glass in our DFT code, once with HSE06 and twice with dielectric-dependent PBE0, 6 runs (129 atoms): 317 to 816 s each on 16 vCPUs (AMD EPYC, Intel Xeon).", "melt and quench of the insulator on the channel with PET-MAD, 10 runs (254 atoms): 746 to 2,133 s each on 16 vCPUs (AMD EPYC, Intel Xeon).", "r²SCAN relaxation of the stack in our DFT code, 10 runs (254 atoms): 187 to 436 s each on 16 vCPUs (AMD EPYC, Intel Xeon)."]}